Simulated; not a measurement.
{"formula": "ZrTiCo11", "space_group": "Imm2", "property": "magnetocrystalline anisotropy and orbital moments", "method": {"name": "r²SCAN with spin–orbit coupling, in the projected form, by second variation, summed by tetrahedra, without the spins' canting", "program": "dft", "known_error": "On 20 ferromagnetic metals in our tests, given their measured structures and orders, it had the measured easy direction for 16 and the anisotropy constant within a factor of two for 10, but another order can reverse its sign. r²SCAN has no unique form for spins that can tilt. On 60 random magnets with small cells, in the DFT code but with smearing, older PAW data and coarser k-meshes, the spin–orbit part in its multicollinear form, which we trust less, differed from the projected form's by a median of 21%, and had the other sign for 6."}, "notes": ["The anisotropy field is 2K/M, the magnetic hardness is √(K/μ₀M²), and the bound on the energy product is for a coercivity as large as that field.", "The anisotropy is for 0 K, and includes the dipolar energy. We haven't tested the orbital moments against measurements.", "An element's sites are numbered as they come in the structure.", "The remaining notes are on the crystal's structure and ground state.", "r²SCAN puts the magnetic metals Cr, Fe and Co too low in energy beside many of their compounds, so one that has been made can seem unstable, most of all where that element is among its competing phases.", "r²SCAN can give a metal moments that are too large, or that the real one lacks, and can choose the wrong order."], "structure": {"cell": {"a": 4.61, "b": 8.248, "c": 8.26}, "sites": [["Zr", "2a", 0, 0, 0], ["Ti", "2a", 0, 0, 0.3735], ["Co", "2a", 0, 0, 0.662], ["Co", "2b", 0, 0.5, 0.286], ["Co", "2b", 0, 0.5, 0.7226], ["Co", "4d", 0, 0.2819, 0.5095], ["Co", "4d", 0, 0.3566, 0.0092], ["Co", "8e", 0.2482, 0.2461, 0.7554]], "relaxed_in": "r²SCAN", "starting_structure": "a calculated one, made by putting other elements into a structure from the Materials Project or the Crystallography Open Database and relaxing it with the learned potential PET-OMat"}, "values": {"anisotropy_constant_MJ_per_m3": 0.6, "anisotropy_energy_meV_per_magnetic_atom": 0.053, "easy_axis": "c", "hard_axis": "b", "direction_is_clear_of_the_k_point_error": true, "anisotropy_field_T": 1.1, "magnetic_hardness_parameter": 0.66, "bound_on_the_energy_product_kJ_per_m3": 342, "spin_magnetisation_T": 1.31, "orbital_moments_μB": {"spins along c": {"Zr": -0.028, "Ti": -0.022, "Co1": 0.061, "Co2": 0.077, "Co3": 0.076, "Co4": 0.096, "Co5": 0.091, "Co6": 0.071}, "spins along a": {"Zr": -0.024, "Ti": -0.023, "Co1": 0.069, "Co2": 0.072, "Co3": 0.08, "Co4": 0.076, "Co5": 0.096, "Co6": 0.08}}}, "ground_state": {"method": "r²SCAN", "program": "dft", "energy_above_hull_meV_per_atom": 26, "magnetic_order": "ferromagnetic"}, "notes_on_the_results": {"notes": ["Spin–orbit coupling is added to the collinear state by second variation. In r²SCAN the spin moments within atomic spheres are Zr −0.33, Ti −0.47, Co1 1.77, Co2 1.81, Co3 1.71, Co4 1.81, Co5 1.97, Co6 1.88 μB. The magnetic atoms are taken to be those of Co1, Co2, Co3, Co4, Co5 and Co6.", "The easiest direction is c. Spins along a cost 0.053 meV per magnetic atom more, and along b, the hardest, 0.085. The barrier between the first two is K = 0.60 MJ/m³, to within about 0.05 from the k-points and how they are summed.", "In meV per magnetic atom, the energy along a less that along c is made of +0.056 from spin–orbit coupling in second variation with smearing, −0.004 from removing the smearing and +0.001 from the dipolar fields between the atoms (without a sample's shape). Half the change in each element's spin–orbit energy is Zr +0.001, Ti +0.002, Co +0.053. That splits what two elements cause together equally between them, and would add up to the first part if second order were exact.", "Orbital moments are means over a site's atoms, projected on orthogonalised (Löwdin) atomic orbitals, in second variation, and positive where parallel to the atom's spin.", "The dipolar part is summed over the spin density of the run without spin–orbit coupling. It leaves out each atom's field on itself, taking an atom to be all the points that lie nearest to it.", "In its projected form, r²SCAN sees the spin density only along the direction that is being tested, so a tilt of the spins away from that direction has no exchange field. Symmetry lets the spins cant when they lie along some of these directions. The projected form leaves out the energy of that canting, which can exceed the whole anisotropy, and reverse its sign.", "The finest k-mesh has 3,000 points. The directions' energies are summed on it by tetrahedra, which have no smearing but converge more slowly with the k-mesh. The density, the spin and orbital moments and the elements' shares have a Gaussian smearing of 0.1 eV. The PAW data and the cutoff, of 561 eV, are the defaults of the DFT code."]}, "run_times": {"this_property": ["r²SCAN single point (13 atoms, 375 k-points, spin-polarised): 62 s on 8 vCPUs (Intel Xeon).", "NumPy and SciPy, dipolar sum over the spin density: 6 s on 8 vCPUs (Intel Xeon).", "r²SCAN single point with force-theorem magnetic anisotropy, continued from the converged state (13 atoms, 375 k-points, 3,000-point k-mesh for the non-self-consistent bands, spin-polarised): 10 min on 8 vCPUs (Intel Xeon).", "Together these used 91 vCPU-minutes."]}}